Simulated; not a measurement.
{"material": "rutile TiO₂ with 1 Ge for Ti in 8 formula units, as a (110) film at −2% biaxial strain", "wanted": "its permittivity, soft modes and gap, as a capacitor's dielectric", "series": ["rutile TiO₂ with 1 M for Ti in 8 formula units, as a (110) film at −2% biaxial strain: M changes", "rutile TiO₂ with 1 Ge for Ti in 8 formula units, as a (hkl) film at −2% biaxial strain: the film's plane changes", "rutile TiO₂ with 1 Ge for Ti in 8 formula units, as a (110) film under biaxial strain: the strain changes"], "method": "Plane-wave PAW DFT in VASP 6.6.1 (a patched build, r10), at 0 K and without spin, in a neutral periodic cell, Ti₇GeO₁₆. It has a cutoff of 600 eV, mostly the GW potentials, a correction for Pulay stress, and 16 k-points, moved a quarter of a step off Γ. The learned potential PET-MAD searched for distortions from 33 shaken starts, and PBEsol relaxed its lowest 2 minima and went on from the lowest. Each functional relaxed the atoms and the lattice itself, and went on downhill wherever a vibration at Γ was unstable, alone or with a strain, whose stiffness was taken from the learned potential. So only distortions with this cell's period were tried. The film is a bulk cell with no surfaces, which can stretch and shear out of its plane. Its strain is counted from the stress-free cell's lattice in the same functional, with the shear that its dopants' order gives it, and is positive in tension. Force constants are by central differences: along all 69 directions in PBEsol, and along the soft and polar ones (8 in r²SCAN+rVV10 and 9 in the LDA) in the others, with PBEsol's between the rest. Optical permittivities and Born charges are by perturbation theory, which VASP doesn't have for meta-GGAs. So each permittivity that is labelled r²SCAN+rVV10 has that functional's structure and forces, but PBEsol's optical part and Born charges on that structure. For fields of 1 MV/cm, the atoms are relaxed at fixed strain under the field's forces on their zero-field Born charges, with the symmetry that the field leaves. Gaps are on a finer mesh through Γ. A hybrid's is for the r²SCAN+rVV10 structure, as PBEsol's gap there plus the hybrid's change from it on a coarse mesh. The dielectric-dependent hybrid is PBE0 with its share of exact exchange set to 1 over PBEsol's mean optical permittivity there. In r²SCAN+rVV10 the force on an atom of Ge has a numerical ripple as it crosses the real-space grid. That was measured by sliding the whole crystal rigidly, at one k-point, and taken off the force constants, though some of it remains in the structure and in the values in a field. ", "definitions": "Permittivities are relative and at fixed strain, for one domain with classical ions at 0 K, and have no part from moving walls, hopping defects or carriers. a, b and c are the conventional axes of the ideal rutile structure, as this cell deforms them. Where it shears them, values along a, b and c are along the three perpendicular directions that lie nearest to them. A mean is a third of the trace. A numerical range is for every force constant being 0.1 eV/Å² stiffer or softer, and a permittivity is given as over a value where a direction that carries a dipole is too flat to resolve. The permittivity between two fields is the change in electric displacement over the change in field, each applied to the relaxed cell. An axis's soft mode is the lowest transverse vibration that gives at least a tenth of the ions' permittivity along it, or else the one that gives most. Where several give about a tenth, a slight change in the forces can change which that is. Even with no strain, a film's plane can split equal vibrations, and so their share. A negative frequency is an imaginary one. A polar distortion is one that allows a polarisation which the ions on their ideal sites wouldn't, and may be only a dopant's off-centring. Shifts are from the nearest ideal sites, less the anions' mean shift. Their polarisation has no part from the electrons, and includes that of the atoms that move around a dopant or vacancy, which isn't ferroelectricity. Space groups hold within 0.012 Å, and coordinations are Hoppe's effective ones. A cell's framework is the bonds of the cations on Ti's sites, up to 1.3 times each one's mean length. The cell counts as its phase while it keeps most of the ideal framework's bonds, gains few others, and keeps roughly its shape, so it may be tilted, distorted, or rebuilt around a dopant.", "known_errors": ["Against measurements, where the first method is judged by marks that were set beforehand. In these checks alone, a cell with any polar distortion counts as having a 1/ε of 0, since none of the measured crystals is ferroelectric.", "1/ε of rutile, anatase, SnO₂ and GeO₂ at room temperature, in r²SCAN+rVV10, PBEsol and the LDA: 7 values are off by a mean 27%, 31% and 21%, or with signs −23%, −31% and −19% (mark 20%). That misses.", "1/ε of rutile, titanates and BaZrO₃ under 50 K, in r²SCAN+rVV10, PBEsol and the LDA: 6 values are off by a mean 32%, 49% and 31%, or with signs −27%, −49% and −2.7% (mark 20%). That misses.", "1/ε between undoped oxides or their axes, in r²SCAN+rVV10, PBEsol and the LDA: 20 changes are off by 23%, 24% and 26% of their mean size (mark 50%); the sign is right in 20, 20 and 20 of 20 (mark 80%). That passes. Scored again afterwards, with each polar cell's own permittivity: 20 changes are off by 24%, 26% and 26% of their mean size; the sign is right in 20, 19 and 20 of 20.", "1/ε with doping or alloying, in rutile, perovskites and MgO, where Al in rutile has only a sign, in r²SCAN+rVV10, PBEsol and the LDA: 7 changes are off by 132%, 122% and 136% of their mean size (mark 50%); the sign is right in 8, 5 and 7 of 10 (mark 80%). That misses. Scored again afterwards, with each polar cell's own permittivity: 7 changes are off by 62%, 72% and 63% of their mean size; the sign is right in 8, 6 and 7 of 10.", "Anatase's soft mode under strain, with no measurement on strained rutile, in r²SCAN+rVV10, PBEsol and the LDA: 3 changes are off by 113%, 121% and 62% of their mean size (mark 50%); the sign is right in 3, 3 and 3 of 3 (mark 100%). That misses.", "SrTiO₃'s permittivity between ±1 MV/cm at room temperature, from a fit that is probably extrapolated, and which of two directions in rutile a field lowers more, in r²SCAN+rVV10, PBEsol and the LDA: 1 value is off by 39%, 54% and 17%, or with signs 39%, 54% and 17% (mark 30%); the sign is right in 1, 1 and 1 of 1 (mark 100%). That misses.", "Undoped oxides' soft modes at room temperature, in r²SCAN+rVV10, PBEsol and the LDA: 11 values are off by a mean 17%, 27% and 15%, or with signs −14%, −27% and −9% (mark 15%). That misses.", "Lattice constants from rutile to RuO₂, IrO₂ and SnO₂, in r²SCAN+rVV10, PBEsol and the LDA: 6 changes are off by 10%, 17% and 16% of their mean size (mark 20%); the sign is right in 6, 6 and 6 of 6 (mark 100%). That passes.", "Undoped oxides' lattice constants at room temperature, in r²SCAN+rVV10, PBEsol and the LDA: 12 values are off by a mean 0.2%, 0.3% and 1.2%, or with signs −0.2%, −0.3% and −1.2% (mark 0.5%). That passes.", "Undoped oxides' optical permittivity, which for the first method is PBEsol's on its structure, in r²SCAN+rVV10, PBEsol and the LDA: 7 values are off by a mean 15%, 16% and 15%, or with signs 15%, 16% and 15% (mark 10%). That misses.", "Undoped oxides' gaps, mostly optical ones, in HSE06, the dielectric-dependent hybrid, r²SCAN+rVV10, PBEsol and the LDA: 18 values are off by a mean 8%, 6%, 29%, 42% and 40%, or with signs −2.6%, 3.0%, −29%, −42% and −40% (mark 10%); 11 changes are off by 38%, 20%, 38%, 48% and 43% of their mean size (mark 50%); the sign is right in 10, 11, 10, 9 and 10 of 11 (mark 80%). That passes.", "Undoped rutile TiO₂ is much too soft here. Its permittivity in r²SCAN+rVV10 is about 270 along a and 440 along c, against a measured 90 and 167 at room temperature, and 115 and 251 at 4 K (Samara and Peercy). So it probably turns polar too readily with strain or dopants. In PBEsol even the stress-free crystal distorts, by its vibration at (½, ½, ¼), which the real one doesn't.", "A ferroelectric cell's permittivity is that of one frozen domain. So a dopant or strain that makes it more polar can lower it here, and yet raise it at room temperature, by bringing the Curie point nearer. No such permittivity has a check against measurements.", "A finer k-mesh moved a soft mode's force constant by up to 0.1 eV/Å² in rutile, anatase and SrTiO₃, which is about 3% of a permittivity of 100, and 30% of one of 1,000. Equivalent axes can differ by as much. Four cases were repeated whole on finer meshes, which moved their gaps by under 1%.", "In the first 63 repeats in Quantum ESPRESSO, with other potentials, PBEsol's 1/ε differed by a median 3%. Soft crystals differed more: KTaO₃'s permittivity was about 330 here and 2,500 there, and BaO's 109 and 75.", "A doped cell is one arrangement, and not an average over them. So the arrangement, and the cell's shape, can decide the sign of a change, and of a trend with the share.", "The learned potential slightly favours polar forms. Of the first 135 cells that were searched again from another seed, two ended lower, by 1 and 4 meV per formula unit. "], "static_permittivity_normal_to_the_film": {"r²SCAN+rVV10": 73.2, "PBEsol": 65.2, "LDA": 70.9}, "static_permittivity_along_a_b_c": {"r²SCAN+rVV10": [58.5, 58.5, 61.3], "PBEsol": [56.0, 56.0, 66.2], "LDA": [57.4, 57.4, 61.8]}, "mean_static_permittivity": {"r²SCAN+rVV10": 59.5, "PBEsol": 59.4, "LDA": 58.9}, "principal_static_permittivities": {"r²SCAN+rVV10": [43.9, 60.3, 74.2], "PBEsol": [46.7, 61.4, 70.0], "LDA": [43.9, 60.9, 71.8]}, "optical_permittivity_along_a_b_c": {"PBEsol on the r²SCAN+rVV10 structure": [6.55, 6.55, 7.83], "PBEsol": [6.45, 6.45, 7.77], "LDA": [6.63, 6.63, 7.87]}, "normal to the film": {"static_permittivity's_numerical_range": {"r²SCAN+rVV10": [70.2, 76.7], "PBEsol": [62.7, 68.1], "LDA": [68.5, 73.6]}, "permittivity_between_fields_of_±1_MV_per_cm": {"r²SCAN+rVV10": 75.8, "PBEsol": 67.3, "LDA": 72.7}, "polarisation_gained_in_each_field_uC_per_cm2": {"r²SCAN+rVV10": [6.62, 6.62], "PBEsol": [5.87, 5.87], "LDA": [6.35, 6.35]}, "energy_stored_in_each_field_J_per_cm3": {"r²SCAN+rVV10": [3.36, 3.36], "PBEsol": [2.97, 2.97], "LDA": [3.2, 3.2]}}, "soft_mode_along_a_b_c_per_cm": {"r²SCAN+rVV10": [76, 76, 236], "PBEsol": [79, 79, 225], "LDA": [79, 79, 233]}, "its_share_of_the_ions'_permittivity": {"r²SCAN+rVV10": [0.19, 0.19, 0.27], "PBEsol": [0.18, 0.18, 0.3], "LDA": [0.12, 0.12, 0.21]}, "the_cell's_lowest_and_highest_optical_vibration_per_cm": {"PBEsol": [79, 841]}, "gap_eV": {"r²SCAN+rVV10": 2.32, "PBEsol": 1.94, "LDA": 1.88, "HSE06": 3.55, "dielectric-dependent hybrid": 3.28}, "dielectric-dependent_hybrid's_share_of_exact_exchange": 0.143, "space_group": {"r²SCAN+rVV10": "C2/m", "PBEsol": "C2/m", "LDA": "C2/m"}, "a_b_c_A": {"r²SCAN+rVV10": [4.549, 4.549, 2.886], "PBEsol": [4.562, 4.562, 2.878], "LDA": [4.516, 4.516, 2.858]}, "angles_deg": {"r²SCAN+rVV10": [90.0, 90.0, 87.9], "PBEsol": [90.0, 90.0, 87.8], "LDA": [90.0, 90.0, 88.0]}, "volume_per_formula_unit_A3": {"r²SCAN+rVV10": 29.83, "PBEsol": 29.93, "LDA": 29.12}, "mean_polar_shift_of_Ti_along_a_b_c_A": {"r²SCAN+rVV10": [0.0, 0.0, 0.0], "PBEsol": [0.0, 0.0, 0.0], "LDA": [0.0, 0.0, 0.0]}, "as_a_film": {"normal_along_a_b_c": [0.71, 0.71, 0.0], "mean_stress_in_the_plane_GPa": {"r²SCAN+rVV10": -13.0, "PBEsol": -12.1, "LDA": -13.2}, "energy_over_the_stress-free_cell_meV_per_formula_unit": {"r²SCAN+rVV10": 48.7, "PBEsol": 45.7, "LDA": 48.0}}, "what_explains_them_in_r²SCAN+rVV10": {"by_element": {"Ti": {"mean_bond_A": 1.923, "shortest_bond_A": 1.845, "coordination": 5.7, "largest_shift_A": 0.19, "mean_PBEsol_born_charge_along_a_b_c_e": [5.81, 5.81, 7.15]}, "Ge": {"mean_bond_A": 1.884, "shortest_bond_A": 1.88, "coordination": 6.0, "largest_shift_A": 0.0, "mean_PBEsol_born_charge_along_a_b_c_e": [4.82, 4.82, 5.33]}, "O": {"largest_shift_A": 0.06, "mean_PBEsol_born_charge_along_a_b_c_e": [-2.84, -2.84, -3.46]}}, "framework's_bonds": {"ideal": 48, "lost": 0, "new": 0}, "valence_edge": {"over_the_mean_potential_at_the_oxygen_cores_eV": 122.86, "elements'_shares": {"O": 0.98}}, "conduction_edge": {"over_the_mean_potential_at_the_oxygen_cores_eV": 125.17, "elements'_shares": {"Ti": 0.9, "O": 0.08}}}, "changes": {"from": "rutile TiO₂ with 1 Ge for Ti in 8 formula units, as a (110) film at 0% biaxial strain", "1000 over the static permittivity normal to the film": {"r²SCAN+rVV10": 5.0, "PBEsol": 5.1, "LDA": 6.4, "methods_agree_on_the_sign": "yes"}, "1000 over the mean static permittivity": {"r²SCAN+rVV10": 9.4, "PBEsol": 10.6, "LDA": 9.6, "methods_agree_on_the_sign": "yes"}, "the permittivity between fields of ±1 MV/cm normal to the film": {"r²SCAN+rVV10": -140.2, "PBEsol": -46.7, "LDA": -124.3, "methods_agree_on_the_sign": "yes"}, "the gap, in eV": {"r²SCAN+rVV10": 0.09, "PBEsol": 0.07, "LDA": 0.08, "HSE06": 0.09, "dielectric-dependent hybrid": 0.15, "methods_agree_on_the_sign": "yes"}}, "r²SCAN+rVV10_structure": {"cell_A": [[4.63, 4.63, 0.0], [4.466, -4.466, 0.0], [-4.546, -0.08, -5.772]], "fractional_positions": {"Ti": "0.4030 0.8745 0.7490; 0.8470 0.3755 0.7510; 0.2298 0.2499 0.4998; 0.6250 0.1250 0.2500; 0.0202 0.0001 0.0002; 0.7715 0.7492 0.4985; 0.4785 0.5008 0.0015", "Ge": "0.1250 0.6250 0.2500", "O": "0.3752 0.1790 0.7503; 0.3752 0.5713 0.7503; 0.0552 0.7465 0.4930; 0.4406 0.7446 0.4892; 0.1250 0.3260 0.2500; 0.1250 0.9240 0.2500; 0.1948 0.5035 0.0070; 0.8748 0.0710 0.7497; 0.8748 0.6787 0.7497; 0.5486 0.2488 0.4976; 0.9447 0.2521 0.5041; 0.6250 0.4279 0.2500; 0.3053 0.9979 0.9959; 0.7014 0.0012 0.0024; 0.6250 0.8221 0.2500; 0.8094 0.5054 0.0108"}}, "notes_on_the_results": {"doubts": ["The dopants have one of several orientations to the film, the same at every strain. In the stress-free cell, PBEsol's permittivity is 97.4 normal to this plane, and 97.4 to 184 over the planes that are equivalent without dopants or distortions."]}, "run_times": ["a search with the learned potential PET-MAD, 2 runs (24 atoms): 82 to 116 s each on 16 vCPUs (AMD EPYC).", "PBEsol relaxation in VASP, 6 runs (24 atoms): 212 to 441 s each on 16 vCPUs (AMD EPYC, Intel Xeon).", "PBEsol forces on displaced atoms in VASP, 8 runs (24 atoms): 785 to 1,264 s each on 16 vCPUs (AMD EPYC).", "r²SCAN+rVV10 relaxation in VASP, 3 runs (24 atoms): 723 to 2,184 s each on 16 vCPUs (AMD EPYC).", "PBEsol permittivity and Born charges by perturbation theory in VASP, 3 runs (24 atoms): 1,101 to 1,510 s each on 16 vCPUs (AMD EPYC).", "r²SCAN+rVV10 forces on displaced atoms in VASP, 8 runs (24 atoms): 398 to 1,144 s each on 16 vCPUs (AMD EPYC, Intel Xeon).", "r²SCAN+rVV10 forces on a crystal that slides across the grid in VASP, 2 runs (24 atoms): 386 to 404 s each on 16 vCPUs (AMD EPYC).", "r²SCAN+rVV10 relaxation under constant forces in VASP (24 atoms): 1,369 s on 16 vCPUs (AMD EPYC).", "r²SCAN+rVV10 levels on a fine mesh in VASP (24 atoms): 337 s on 16 vCPUs (Intel Xeon).", "PBEsol relaxation under constant forces in VASP (24 atoms): 243 s on 16 vCPUs (Intel Xeon).", "PBEsol levels on a fine mesh in VASP, 3 runs (24 atoms): 235 to 271 s each on 16 vCPUs (AMD EPYC, Intel Xeon).", "LDA relaxation in VASP, 2 runs (24 atoms): 310 to 371 s each on 16 vCPUs (AMD EPYC).", "LDA forces on displaced atoms in VASP, 4 runs (24 atoms): 187 to 752 s each on 16 vCPUs (AMD EPYC, Intel Xeon).", "LDA permittivity and Born charges by perturbation theory in VASP (24 atoms): 1,318 s on 16 vCPUs (AMD EPYC).", "LDA relaxation under constant forces in VASP (24 atoms): 417 s on 16 vCPUs (AMD EPYC).", "LDA levels on a fine mesh in VASP (24 atoms): 221 s on 16 vCPUs (AMD EPYC).", "HSE06 single point in VASP, 2 runs (24 atoms): 470 to 922 s each on 32 vCPUs (AMD EPYC, Intel Xeon).", "dielectric-dependent hybrid single point in VASP (24 atoms): 724 s on 32 vCPUs (AMD EPYC)."]}